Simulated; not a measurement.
{"formula": "La6RhIrPt2", "space_group": "R3", "property": "relaxed structure and formation energy", "method": {"name": "r²SCAN", "program": "our DFT code", "known_error": "On alloys and other crystals with few anions or none in our tests, it missed measured formation enthalpies by 0.05 eV per atom and volumes by 1.5% on average. Its competing phases and elements may have used any of our builds. Put on one zero, their energies agreed within 0.13 meV per atom in nine of ten, but about one magnetic run in fifty ended in another state."}, "notes": ["A learned potential took the relaxation's first steps, and DFT finished it. No distortion of lower symmetry was looked for, except any that an order of spins or orbitals brings, so the crystal may be unstable against one.", "The values with spin–orbit coupling rest on a further run, with no atom moved. All the others leave it out. In our tests on six compounds, our DFT code and VASP differed by 0.01 eV per atom on average in the coupling's effect on the formation energy.", "The hull is built from a list of measured and predicted phases of these elements, in the same method. Most of those were relaxed by a learned potential and then loosely by DFT, which in a few left the potential's cell as it was.", "In our tests the cohesive energies of 22 transition metals missed by 0.4 eV per atom on average, and a compound carries its elements' errors in proportion.", "The states at the Fermi level are averaged over about 0.1 eV.", "A label such as La1 counts that element's sites, in the structure's order.", "The formation energy is relative to double hcp La, fcc Rh, fcc Ir and fcc Pt.", "Our list of phases has no other structure of this formula, so none was compared."], "values": {"formation_energy_eV_per_atom": -0.856, "energy_above_hull_meV_per_atom": 46, "cohesive_energy_eV_per_atom": 5.61, "band_gap_eV": 0.0, "states_at_fermi_level_per_eV_per_atom": 0.73, "unenhanced_sommerfeld_coefficient_mJ_per_K2_per_mol_of_atoms": 1.73, "density_g_per_cm3": 8.12, "volume_Å3_per_atom": 31.07, "magnetic_order": "none", "formation_energy_with_spin_orbit_eV_per_atom": -0.829, "band_gap_with_spin_orbit_eV": 0.0, "states_at_fermi_level_with_spin_orbit_per_eV_per_atom": 0.76, "dimensions_of_bonding": 3, "is_polar": true, "nearest_neighbours_Å": {"La–Ir": 2.9, "La–Rh": 2.91, "La–Pt": 2.97}, "neighbours": {"La1": "1 Rh at 2.91 Å, 1 Ir at 2.93 Å and 2 Pt at 2.97 and 2.98 Å", "La2": "1 Ir at 2.90 Å, 1 Rh at 2.94 Å and 2 Pt at 2.97 Å", "Rh": "6 La (3 at 2.91 and 3 at 2.94 Å) [octahedron]", "Ir": "6 La (3 at 2.90 and 3 at 2.93 Å) [octahedron]", "Pt1": "6 La at 2.97 Å [octahedron, angles 87 to 95°]", "Pt2": "6 La (3 at 2.97 and 3 at 2.98 Å) [octahedron, angles 87 to 94°]"}, "shortest_distances_of_other_pairs_Å": {"Rh–Pt": 3.55, "Ir–Pt": 3.57}, "lowest_mixture_of_other_formulas": [{"formula": "La4Pt3", "space_group": "R-3c", "share_of_atoms": 0.467, "formation_energy_eV_per_atom": -1.126, "structure_is_from": "Alexandria"}, {"formula": "La2Ir", "space_group": "Pnma", "share_of_atoms": 0.3, "formation_energy_eV_per_atom": -0.685, "structure_is_from": "Alexandria"}, {"formula": "La4Rh3", "space_group": "I-43d", "share_of_atoms": 0.233, "formation_energy_eV_per_atom": -0.736, "structure_is_from": "the Materials Project"}], "energy_above_that_mixture_meV_per_atom": 46}, "structure": {"cell": {"a": 7.288, "c": 20.268}, "sites": [["La", "9b", 0.0055, 0.3485, 0], ["La", "9b", 0.0125, 0.6818, 0.8335], ["Rh", "3a", 0, 0, 0.747], ["Ir", "3a", 0, 0, 0.2471], ["Pt", "3a", 0, 0, 0.423], ["Pt", "3a", 0, 0, 0.922]], "relaxed_in": "r²SCAN", "before_relaxation": {"source": "a calculated one from the Alexandria database", "space_group": "R3", "cell": {"a": 7.297, "c": 20.249}, "sites": [["La", "9b", 0.0018, 0.3431, 0], ["La", "9b", 0.0112, 0.6762, 0.8337], ["Rh", "3a", 0, 0, 0.7492], ["Ir", "3a", 0, 0, 0.2493], ["Pt", "3a", 0, 0, 0.4209], ["Pt", "3a", 0, 0, 0.9194]]}}, "notes_on_the_results": {"notes": ["No lower state came from starting with parallel spins."]}, "run_times": {"relaxation_and_ground_state": ["The learned potential PET-MAD, first guess at the structure, which DFT may not use (10 atoms): 10 s on 4 vCPUs (AMD EPYC).", "Our DFT code, r²SCAN single point, 4 runs (10 atoms): from 20 s (100 k-points, light settings) to 49 s (50 k-points, spin-polarised) on 4 vCPUs (AMD EPYC), summing to 2.5 min.", "Our DFT code, r²SCAN single point (10 atoms, 324 k-points): 16 s on 16 vCPUs (AMD EPYC).", "Our DFT code, r²SCAN relaxation (10 atoms, 5×5×5 k-mesh, 7 steps): 20 s on 16 vCPUs (AMD EPYC).", "Our DFT code, r²SCAN single point with band energies (10 atoms, 196 k-points, bands at 145 k-points): 28 s on 16 vCPUs (AMD EPYC).", "Our DFT code, r²SCAN single point with density of states (10 atoms, 4×4×4 k-mesh, 8×8×8 k-mesh for the density of states): 16 s on 16 vCPUs (AMD EPYC).", "Our DFT code, r²SCAN+SOC single point with density of states (10 atoms, 4×4×4 k-mesh, 8×8×8 k-mesh for the density of states): 71 s on 16 vCPUs (AMD EPYC).", "Together these used 51 vCPU-minutes."]}}